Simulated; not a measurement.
{"formula": "PbYIO6", "space_group": "P-31c", "property": "elastic stiffness", "method": {"name": "r²SCAN, from the stresses under strains of about 1% with the atoms relaxed, at 0 K", "program": "dft", "known_error": "In our tests of r²SCAN on semiconductors and insulators without moments, the bulk modulus was typically 6% from the measured one (167 crystals), and the shear modulus 4%, mostly too high (57)."}, "notes": ["The constants are the independent ones, in Voigt's notation, with x along a and y in the plane of a and b.", "The first three moduli are a polycrystal's, as Hill's means of Reuss's and Voigt's bounds, and they give the sound speeds and the Debye temperature. The hydrostatic bulk modulus is a single crystal's, in the limit of zero pressure. The minimum conductivity is Cahill's estimate of what vibrations alone would carry in the same solid fully disordered, at high temperature, and isn't the crystal's.", "An elastically stable crystal can still have unstable vibrations.", "The values leave out spin–orbit coupling.", "The remaining notes are on the crystal's structure and ground state.", "The gap in r²SCAN is typically 20 to 30% too narrow, by our tests."], "caution": "Some of these results are doubtful; see the notes after them.", "values": {"bulk_modulus_GPa": 86.4, "shear_modulus_GPa": 37.6, "young_modulus_GPa": 98.4, "poisson_ratio": 0.31, "elastically_stable": true, "elastic_constants_GPa": {"C11": 192, "C12": 107, "C13": 55.6, "C33": 77.0, "C44": 38.1, "C15": 10.9}, "density_g_per_cm3": 6.2, "hydrostatic_bulk_modulus_GPa": 73.1, "bulk_modulus_bounds_GPa": [73.1, 99.8], "shear_modulus_bounds_GPa": [35.1, 40.0], "universal_anisotropy_index": 1.1, "bulk_over_shear_modulus": 2.3, "young_moduli_along_x_y_z_GPa": [116, 116, 56.3], "linear_compressibilities_along_x_y_z_per_TPa": [1.27, 1.27, 11.2], "longitudinal_sound_speed_km_per_s": 4.69, "transverse_sound_speed_km_per_s": 2.46, "mean_sound_speed_km_per_s": 2.75, "debye_temperature_K": 329, "minimum_lattice_thermal_conductivity_W_per_m_K": 0.86}, "structure": {"cell": {"a": 5.644, "c": 10.079}, "sites": [["Pb", "2b", 0, 0, 0], ["Y", "2c", "1/3", "2/3", 0.25], ["I", "2d", "2/3", "1/3", 0.25], ["O", "12i", 0.0498, 0.399, 0.644]], "relaxed_in": "r²SCAN", "starting_structure": "a calculated one from the Alexandria database"}, "ground_state": {"method": "r²SCAN", "program": "dft", "energy_above_hull_meV_per_atom": 37, "magnetic_order": "none"}, "notes_on_the_results": {"notes": ["The crystal is so anisotropic that its polycrystal's bulk modulus, and what follows from that, is only a rough guide."]}, "run_times": {"this_property": ["r²SCAN relaxation in a fixed cell for the elastic constants, 5 runs (18 atoms, 75 k-points): from 6 s (1 step) to 21 s (5 steps) on 16 vCPUs, summing to 65 s."]}}